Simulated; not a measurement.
{"formula": "Mg30FeNbO32", "space_group": "P4/mmm", "property": "relaxed structure and formation energy", "method": {"name": "r²SCAN+U (U = 2.5 eV on Fe)", "program": "dft", "known_error": "On oxides and halides with a U in our tests, it missed measured formation enthalpies by 0.03 eV per atom and volumes by 1% on average. Its competing phases and elements may have used any of our builds. Put on one zero, their energies agreed within 0.13 meV per atom in nine of ten, but about one magnetic run in fifty ended in another state."}, "notes": ["A learned potential took the relaxation's first steps, and DFT finished it. No distortion of lower symmetry was looked for, except any that an order of spins or orbitals brings, so the crystal may be unstable against one.", "The hull is built from a list of measured and predicted phases of these elements, in the same method. Most of those were relaxed by a learned potential and then loosely by DFT, which in a few left the potential's cell as it was.", "The energies of the metals with a U, and of O₂, F₂ and Cl₂, each have a shift that is fitted to measured formation enthalpies.", "A label such as Mg1 counts that element's sites, in the structure's order.", "The formation energy is relative to hcp Mg, Fe's fitted energy, bcc Nb and O₂'s fitted energy.", "r²SCAN+U can choose the wrong magnetic order, or give one to a crystal that really has none."], "caution": "Some of these results are doubtful; see the notes after them.", "values": {"formation_energy_eV_per_atom": -2.926, "energy_above_hull_meV_per_atom": 70, "band_gap_eV": 1.25, "density_g_per_cm3": 3.82, "volume_Å3_per_atom": 9.45, "magnetic_order": "ferrimagnetic", "kind_of_order_is_decided_in_this_method": false, "net_moment_μB_per_formula_unit": 1.0, "dimensions_of_bonding": 3, "is_polar": false, "nearest_neighbours_Å": {"Mg–O": 2.01, "Fe–O": 2.13, "Nb–O": 2.22}, "neighbours": {"Mg1, Mg2, Mg3 and Mg4": "6 O at 2.01 to 2.13 Å [MgO₆ octahedron]", "Mg5, Mg6, Mg7 and Mg8": "6 O at 2.09 to 2.14 Å [MgO₆ octahedron, angles 87 to 95°]", "Fe": "6 O (4 at 2.13 and 2 at 2.18 Å) [FeO₆ octahedron]", "Nb": "6 O at 2.22 Å [NbO₆ octahedron]", "O1 and O5": "5 Mg at 2.06 to 2.12 Å and 1 Fe at 2.13 to 2.18 Å", "O2 and O7": "5 Mg at 2.01 to 2.14 Å and 1 Nb at 2.22 Å", "O3, O4, O6 and O8": "6 Mg at 2.09 to 2.13 Å"}, "shortest_distances_of_other_pairs_Å": {"Mg–Mg": 2.96, "Mg–Fe": 2.97, "Mg–Nb": 3.01}, "lowest_mixture_of_other_formulas": [{"formula": "MgO", "space_group": "Fm-3m", "share_of_atoms": 0.898, "formation_energy_eV_per_atom": -3.047, "structure_is_from": "the Materials Project"}, {"formula": "Mg4Nb2O9", "space_group": "P-3c1", "share_of_atoms": 0.059, "formation_energy_eV_per_atom": -3.09, "structure_is_from": "the Materials Project"}, {"formula": "MgNb2O4", "space_group": "Pnnm", "share_of_atoms": 0.027, "formation_energy_eV_per_atom": -2.836, "structure_is_from": "our own calculations"}, {"formula": "Fe", "share_of_atoms": 0.016}], "energy_above_that_mixture_meV_per_atom": 70}, "structure": {"cell": {"a": 8.452, "c": 8.464}, "sites": [["Mg", "1a", 0, 0, 0], ["Mg", "1c", 0.5, 0.5, 0], ["Mg", "2e", 0, 0.5, 0.5], ["Mg", "2f", 0, 0.5, 0], ["Mg", "4j", 0.2498, 0.2498, 0], ["Mg", "4k", 0.2486, 0.2486, 0.5], ["Mg", "8s", 0.2497, 0, 0.2492], ["Mg", "8t", 0.2479, 0.5, 0.2479], ["Fe", "1b", 0, 0, 0.5], ["Nb", "1d", 0.5, 0.5, 0.5], ["O", "2g", 0, 0, 0.243], ["O", "2h", 0.5, 0.5, 0.2376], ["O", "4i", 0, 0.5, 0.2481], ["O", "4l", 0.2505, 0, 0], ["O", "4m", 0.252, 0, 0.5], ["O", "4n", 0.2486, 0.5, 0], ["O", "4o", 0.2378, 0.5, 0.5], ["O", "8r", 0.25, 0.25, 0.2505]], "relaxed_in": "r²SCAN+U (U = 2.5 eV on Fe)", "before_relaxation": {"source": "a calculated one from the Alexandria database", "space_group": "P4/mmm", "cell": {"a": 8.563, "c": 8.544}, "sites": [["Mg", "1a", 0, 0, 0], ["Mg", "1c", 0.5, 0.5, 0], ["Mg", "2e", 0, 0.5, 0.5], ["Mg", "2f", 0, 0.5, 0], ["Mg", "4j", 0.2499, 0.2499, 0], ["Mg", "4k", 0.2479, 0.2479, 0.5], ["Mg", "8s", 0.2511, 0, 0.2498], ["Mg", "8t", 0.2484, 0.5, 0.2485], ["Fe", "1b", 0, 0, 0.5], ["Nb", "1d", 0.5, 0.5, 0.5], ["O", "2g", 0, 0, 0.2492], ["O", "2h", 0.5, 0.5, 0.2372], ["O", "4i", 0, 0.5, 0.2475], ["O", "4l", 0.2491, 0, 0], ["O", "4m", 0.2547, 0, 0.5], ["O", "4n", 0.2484, 0.5, 0], ["O", "4o", 0.2382, 0.5, 0.5], ["O", "8r", 0.2499, 0.2499, 0.2502]]}}, "notes_on_the_results": {"notes": ["Through its 6 O, each Mg shares edges with 10 to 12 Mg, 0 to 1 Fe and 0 to 1 Nb, and corners with 2 to 6 Mg (Mg–O–Mg 175 to 180°), 0 to 2 Fe and 0 to 2 Nb. Through its 6 O, Fe shares edges with 12 Mg, and corners with 6 Mg. Through its 6 O, Nb shares edges with 12 Mg, and corners with 6 Mg.", "No other structure of this formula was found to lie lower.", "The lowest calculated mixture of competing phases rests on the fitted energy of Fe, with which that metal's compounds are usually off by 0.1 eV for each of its atoms, and seldom by over 0.3. Alloys and other metal-rich compounds of Fe are left out in r²SCAN+U, and one of them might lower the mixture.", "The magnetic order is undecided, since the lowest states are too close to rank with confidence.", "Occupations of the d shells' natural orbitals, out of 1 for each spin, with U = 2.5 eV on Fe: Fe, majority 1.00 × 5 and minority 0.99, 0.13, 0.11, 0.05, 0.04.", "The electrons with a U may settle in several states, and this is the lowest that a search found in this cell. The orbitals with a U have less symmetry than the starting structure, and the atoms were free to follow.", "Whether the band gap is direct is left open, since the calculated cell is nearly 32 copies of a smaller one, whose bands it folds together.", "The crystal has moments on Nb, which has no U, and in our tests on such compounds the gap in r²SCAN+U was typically a third of HSE06's."]}, "run_times": {"relaxation_and_ground_state": ["The learned potential PET-OMat, first guess at the structure, which DFT may not use (64 atoms): 9 s on 4 vCPUs (AMD EPYC).", "r²SCAN+U single point, 15 runs: from 11 s (64 atoms, 3×3×3 k-mesh, spin-polarised, light settings) to 54 s (128 atoms, 8 k-points, spin-polarised, light settings) on 16 vCPUs, summing to 7.6 min.", "r²SCAN+U search for the lowest filling of the orbitals, 2 runs (64 atoms, 4 k-points, spin-polarised, light settings): 18 to 23 min each on 16 vCPUs (Intel Xeon).", "r²SCAN+U search for the lowest filling of the orbitals (64 atoms, 4 k-points, spin-polarised, light settings): 2.3 min on 4 vCPUs (Intel Xeon).", "r²SCAN+U relaxation, 6 runs (spin-polarised): from 31 s (64 atoms, 3×3×3 k-mesh, 2 steps) to 3.1 min (128 atoms, 48 k-points, 3 steps) on 16 vCPUs (Intel Xeon), summing to 8.8 min.", "r²SCAN+U single point with band energies, 3 runs (64 atoms, 96 k-points, spin-polarised): from 79 s (bands at 10 k-points) to 1.9 min (bands at 34 k-points) on 16 vCPUs (Intel Xeon), summing to 4.8 min.", "Together these used 17 vCPU-hours."]}}